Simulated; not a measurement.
{"guest": "Zr", "face": "Al₃Ti(110)", "about": "Zr in place of Ti, from the face inwards. That bears on whether it gathers at the face of a growing film of Al3Ti, or is buried in it. The face was cut from the crystal with a = 3.83, c = 8.61 Å, with Al outermost.", "method": "Plane-wave PAW DFT in VASP 6.6.1, with its usual datasets at 450 eV. rev-vdW-DF2 made the structures, from the proposals of the learned potential PET-MAD. RPBE, BEEF-vdW and r²SCAN+rVV10 are single points on those, with all lengths scaled to each one's own lattice. The face is an ideal one, in a small cell with no other defect, and energies are electronic unless they say otherwise. The slab is Al42Ti12, 10.8 Å thick with its lowest 18 atoms held, in a cell of 0.70 nm² by 24.3 Å. Its k-mesh is 3×3 for structures and 4×4 shifted for energies, which are extrapolated from a Gaussian smearing of 0.2 eV, and have a dipole correction. The slab's runs have no spin, and each state was tested for a magnet from one start in rev-vdW-DF2. Against rev-vdW-DF2's, lengths are +1.0% in RPBE, +0.1% in BEEF-vdW, -0.4% in r²SCAN+rVV10. The guest is counted from solid Zr, and the atom that it replaces from solid Ti, which needn't be in equilibrium with this compound.", "search": "One Ti atom was replaced in each of 2 of its planes. At each site, PET-MAD relaxed 32 starts up to 1.5 Å off the site, and DFT the lowest one or two that stayed within 2.4 Å of it and left the other atoms on theirs. Any structure in which whole planes of the film had slid was set aside, even if lower, since these values are for the unfaulted film. The guest may be lower between the atoms, on top of the face, or where a neighbour has filled the site, none of which is sought here, and nor is any barrier.", "known_errors": ["Our check against measurements, mostly quoted ones, had only lone atoms in pure metals, with no halogen and only two on a lattice site. It added the interstitials' zero-point energies. For the deepest H's energy against the enthalpy of solution in the bulk, in 14 cases (H), rev-vdW-DF2 was off by a mean 0.11 eV (24% of their mean size), and by 21% in the changes between them, which met our mark. The first figure is 42% in RPBE, 52% in BEEF-vdW and 23% in r²SCAN+rVV10. For the face's state against the deepest, beside the enthalpy of segregation, in 15 cases (C, S, Si and H), rev-vdW-DF2 was off by a mean 0.29 eV (23% of their mean size), and by 56% in the changes between them, which missed our mark. The first figure is 25% in RPBE, 25% in BEEF-vdW and 30% in r²SCAN+rVV10. Those on a lattice site were off by 0.70 eV (50%) and 0.75 eV (79%), against measurements that we had marked beforehand as weak.", "In random samples, the differences between a case's states and tops moved by a mean 0.01 eV (1% of their mean size) and at most 0.10 eV, in 174 cases, with two more k-points each way in rev-vdW-DF2. Lone atoms' formation energies then moved by a mean 0.01 eV (1% of their mean size) and at most 0.14 eV, in 171 cases. The Bader charges' grid wasn't tested.", "Our DFT code, a second code with its own datasets, differed on the energies between states and tops by a mean 0.02 eV (1% of their mean size) and at most 0.14 eV, in 122 cases, and in r²SCAN+rVV10 by a mean 0.02 eV (1% of their mean size) and at most 0.15 eV, in 122 cases. It didn't repeat the formation energies.", "On lattice sites, a larger slab moved those differences in rev-vdW-DF2 by a mean 0.11 eV (13% of their mean size) and at most 0.53 eV, in 18 cases, and the formation energies by a mean 0.09 eV (5% of their mean size) and at most 0.59 eV, in 20 cases.", "Between the atoms, a larger slab moved those differences in rev-vdW-DF2 by a mean 0.08 eV (4% of their mean size) and at most 0.37 eV, in 9 cases, and the formation energies by a mean 0.05 eV (4% of their mean size) and at most 0.20 eV, in 9 cases.", "With three times the starts, on the same potential, 1 of 119 states and 1 of 15 tops were new or over 0.05 eV lower."], "sites": [{"site_under_the_outermost_atoms_Å": 1.3, "the_guest_lies": "in the site", "formation_energy_eV": {"rev-vdW-DF2": -0.15, "RPBE": -0.16, "BEEF-vdW": -0.11, "r²SCAN+rVV10": -0.11, "range": "0.05 eV, 38% of their mean size", "signs": "agree"}, "energy_over_that_at_4.0_Å_eV": {"rev-vdW-DF2": -0.03, "RPBE": -0.04, "BEEF-vdW": -0.03, "r²SCAN+rVV10": -0.04, "range": "0.01 eV, of values near zero", "signs": "too near zero to tell"}, "in_rev-vdW-DF2": {"move_off_the_site_Å": 0.08, "height_over_the_clean_face's_outermost_atoms_Å": -1.17, "nearest_neighbours_Å": {"Al": [2.76, 2.76, 2.81, 2.88, 2.88, 2.88, 2.88, 2.96, 2.96, 2.96, 2.96]}, "bader_charge_e": 0.71, "largest_move_of_a_film_atom_Å": 0.08, "it_and_its_neighbours_Å": "Zr 0.00 0.00 -1.17; Al -2.44 -1.29 -1.07; Al 2.44 1.29 -1.06; Al 0.00 0.00 -3.98; Al 2.26 -1.32 0.03; Al 0.18 2.61 0.03; Al -2.26 1.31 0.03; Al -0.18 -2.61 0.03; Al -2.22 1.28 -2.65; Al 0.19 2.56 -2.65; Al -0.19 -2.56 -2.65; Al 2.22 -1.28 -2.65"}}, {"site_under_the_outermost_atoms_Å": 4.0, "the_guest_lies": "in the site", "formation_energy_eV": {"rev-vdW-DF2": -0.12, "RPBE": -0.12, "BEEF-vdW": -0.09, "r²SCAN+rVV10": -0.07, "range": "0.05 eV, of values near zero", "signs": "agree"}, "in_rev-vdW-DF2": {"move_off_the_site_Å": 0.04, "height_over_the_clean_face's_outermost_atoms_Å": -3.98, "nearest_neighbours_Å": {"Al": [2.76, 2.76, 2.78, 2.91, 2.91, 2.91, 2.91, 2.92, 2.92, 2.92, 2.92, 2.99]}, "bader_charge_e": 0.66, "largest_move_of_a_film_atom_Å": 0.11, "it_and_its_neighbours_Å": "Zr 0.00 0.00 -3.98; Al 2.44 1.29 -3.94; Al -2.44 -1.29 -3.94; Al 0.00 0.00 -6.76; Al 0.19 2.56 -5.36; Al -2.22 1.28 -5.36; Al -0.19 -2.56 -5.36; Al 2.22 -1.28 -5.36; Al 2.23 -1.29 -2.62; Al 0.19 2.57 -2.62; Al -0.19 -2.57 -2.62; Al -2.23 1.29 -2.62; Al 0.00 0.00 -0.99"}}], "run_times": ["rev-vdW-DF2 single points on a crystal at several volumes in VASP, 3 runs (2 to 4 atoms): 289 to 546 s each on 16 vCPUs (AMD EPYC, Intel Xeon).", "RPBE single points on a crystal at several volumes in VASP, 3 runs (2 to 4 atoms): 52 to 63 s each on 16 vCPUs (AMD EPYC, Intel Xeon).", "BEEF-vdW single points on a crystal at several volumes in VASP, 3 runs (2 to 4 atoms): 356 to 553 s each on 16 vCPUs (AMD EPYC, Intel Xeon).", "r²SCAN+rVV10 single points on a crystal at several volumes in VASP, 3 runs (2 to 4 atoms): 160 to 272 s each on 16 vCPUs (AMD EPYC).", "a search with the learned potential PET-MAD, 3 runs (54 atoms): 29 to 48 s each on 16 vCPUs (AMD EPYC).", "rev-vdW-DF2 relaxation of a slab in VASP, with the learned potential PET-MAD choosing the steps, 4 runs (54 atoms): 400 to 758 s each on 16 vCPUs (AMD EPYC, Intel Xeon).", "rev-vdW-DF2 single point on a slab in VASP, with Bader's charges by critic2, 3 runs (54 atoms): 311 to 1,061 s each on 16 vCPUs (AMD EPYC, Intel Xeon).", "RPBE, BEEF-vdW and r²SCAN+rVV10 single points on a slab in VASP, 3 runs (54 atoms): 2,183 to 3,906 s each on 16 vCPUs (AMD EPYC).", "rev-vdW-DF2 test for spin in VASP, 3 runs (54 atoms): 953 to 3,495 s each on 16 vCPUs (AMD EPYC)."]}